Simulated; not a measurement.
{"formula": "LaIr2Ga2", "space_group": "P4/nmm", "property": "electric field gradients and quadrupole couplings", "method": {"name": "r²SCAN", "program": "dft", "known_error": "These runs use's own PAW data, which differ from the ground state's."}, "notes": ["The gradients are for atoms at rest. Vzz is the tensor's principal value of largest size. A coupling is the size of eQVzz/h, for the isotope's tabulated quadrupole moment Q (Stone, IAEA, INDC(NDS)-0833, 2021). A site's number counts its element's sites in the structure's order.", "Spin–orbit coupling is left out, which can move the gradients at and beside Ir. In our tests it moved some heavy elements' by next to nothing, and Bi's in Bi₂Se₃ by over half."], "caution": "Some of these results are doubtful; see the notes after them.", "values": {"sites": {"La": {"Vzz_1e21_V_per_m2": 0.19, "asymmetry": 0.0, "isotope": "139La", "quadrupole_coupling_size_MHz": 0.937, "highest_NQR_line_MHz": 0.201}, "Ir1": {"Vzz_1e21_V_per_m2": 30.0, "asymmetry": 0.0, "Vzz_axis": "along c", "isotope": "191Ir", "quadrupole_coupling_size_MHz": 592, "highest_NQR_line_MHz": 296}, "Ir2": {"Vzz_1e21_V_per_m2": -15.1, "asymmetry": 0.0, "Vzz_axis": "along c (towards a neighbouring Ga)", "isotope": "191Ir", "quadrupole_coupling_size_MHz": 298, "highest_NQR_line_MHz": 149}, "Ga1": {"Vzz_1e21_V_per_m2": -0.98, "asymmetry": 0.0, "isotope": "69Ga", "quadrupole_coupling_size_MHz": 4.06, "highest_NQR_line_MHz": 2.03}, "Ga2": {"Vzz_1e21_V_per_m2": -3.55, "asymmetry": 0.0, "isotope": "69Ga", "quadrupole_coupling_size_MHz": 14.7, "highest_NQR_line_MHz": 7.34}}}, "structure": {"origin_choice": 2, "cell": {"a": 4.311, "c": 10.186}, "sites": [["La", "2c", 0.25, 0.25, 0.2397], ["Ir", "2a", 0.75, 0.25, 0], ["Ir", "2c", 0.25, 0.25, 0.6297], ["Ga", "2b", 0.75, 0.25, 0.5], ["Ga", "2c", 0.25, 0.25, 0.8763]], "relaxed_in": "r²SCAN", "starting_structure": "a calculated one from the Open Quantum Materials Database"}, "ground_state": {"method": "r²SCAN", "program": "dft", "energy_above_hull_meV_per_atom": 0, "magnetic_order": "none"}, "notes_on_the_results": {"notes": ["By Löwdin's projections in the DFT code, Ir1's d orbitals hold 8.09 electrons, and dxy + dx²−y² − (dxz + dyz)/2 − dz² is −0.18, with z along the axis of Vzz; Ir2's d orbitals hold 8.19 electrons, and dxy + dx²−y² − (dxz + dyz)/2 − dz² is 0.00, with z along the axis of Vzz. These counts move charge from anions to cations, so they compare only between sites with like neighbours, and to about 0.03 electron. A positive imbalance makes Vzz more positive, but uneven p orbitals, which aren't counted, often outweigh it.", "The gradient at Ir1 and Ir2 is less sure than the known error says.", "At La, Ga1 and Ga2, a coarser mesh of k-points may change the gradient by up to a quarter, or by 0.04 × 10²¹ V/m² where it is small."]}, "run_times": {"this_property": ["r²SCAN single point with electric field gradients (10 atoms, 2,048 k-points): 98 s on 4 vCPUs (Intel Xeon).", "r²SCAN single point with electric field gradients on a coarser k-mesh as a check (10 atoms, 968 k-points): 45 s on 4 vCPUs (Intel Xeon).", "r²SCAN single point (10 atoms, 486 k-points): 30 s on 4 vCPUs (AMD EPYC).", "Together these used 12 vCPU-minutes."]}}